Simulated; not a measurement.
{"formula": "Sr2Rh3Ge5", "space_group": "Ibam", "property": "orbital make-up of the electronic states", "method": {"name": "r²SCAN, with Löwdin's projections of the states", "program": "our DFT code", "known_error": "In our tests on 61 crystals, our DFT code and VASP agreed within 0.05 eV on a centre and 1 point on a share nine times in ten, but another choice of orbitals often changes a share by 10 to 60% of itself, and typically moves a centre by 0.1 eV, or by 0.3 for an early metal's d and 0.7 for a metal's p."}, "notes": ["Our DFT code projects the states on free atoms' orbitals, made orthogonal by Löwdin's method, and our own script averages over energy, so counts and shares are approximate.", "A shell's centre is the mean energy of the middle 80% of its filled states, over all its element's atoms, and its marks are the means around their 10% and 90% points. Its count includes its share of the bonds, so a formally empty shell has one too.", "Energies are from the Fermi level, and states are counted down to −12 eV, or −17 for Ge 4s and Ge 4p. A shell may have gaps between its marks, so its centre is a mean and needn't be a level. Weight in a distant band can pull a mark far out, and the centre too.", "Densities of states are of both spins, and are converged to about 5%, except beside narrow peaks and in dips. Those at the Fermi level are averaged over about 0.1 eV, so beside a steep edge they take in its tail.", "The rest of the states lies in shells that aren't named, such as most elements' outer s, or in no orbital, as between the atoms. Most metals' empty p shells aren't projected on, so their neighbours' counts and shares take in part of that weight.", "The empty d shell of Sr is projected on for the shares, and not for the counts.", "The d shell of Sr is wide enough to take in part of the neighbours' states, so its weight at the Fermi level can be too high."], "structure": {"cell": {"a": 10.169, "b": 12.495, "c": 5.949}, "sites": [["Sr", "8j", 0.2313, 0.3651, 0], ["Rh", "4a", 0, 0, 0.25], ["Rh", "8j", 0.0997, 0.6394, 0], ["Ge", "4b", 0.5, 0, 0.25], ["Ge", "8g", 0, 0.2184, 0.25], ["Ge", "8j", 0.1608, 0.0991, 0]], "relaxed_in": "r²SCAN", "starting_structure": "a calculated one from the Alexandria database"}, "values": {"filled_shells": {"Rh 4d": {"electrons_per_atom": 8.5, "centre_eV": -2.73, "lower_mark_eV": -4.7, "upper_mark_eV": -1.2}, "Ge 4s": {"electrons_per_atom": 1.5, "centre_eV": -8.81, "lower_mark_eV": -11.2, "upper_mark_eV": -4.0}, "Ge 4p": {"electrons_per_atom": 2.9, "centre_eV": -3.3, "lower_mark_eV": -6.9, "upper_mark_eV": -0.7}}, "states_at_the_fermi_level_per_eV_per_atom": 0.43, "mean_states_per_eV_per_atom_in_ranges_from_the_fermi_level": {"−1.5 to 0 eV": 0.52, "−0.3 to 0 eV": 0.45, "0 to 0.3 eV": 0.46, "0 to 1.5 eV": 0.37}, "shares_at_the_fermi_level_percent": {"Rh 4d": 39, "Ge 4p": 38, "Sr 4d": 14, "Ge 4s": 4, "the rest": 5}, "states_at_the_fermi_level_per_eV_per_atom_of_its_element": {"Sr 4d": 0.3, "Rh 4d": 0.55, "Ge 4s": 0.037, "Ge 4p": 0.32}}, "ground_state": {"method": "r²SCAN", "program": "our DFT code", "energy_above_hull_meV_per_atom": 48, "magnetic_order": "none"}, "notes_on_the_results": {"notes": ["Within 1.5 eV of the Fermi level the density of states, per eV and atom and averaged over about 0.1 eV, is highest (0.82) at −1.30 eV. Within 1.5 eV of the Fermi level it is lowest (0.20) at +1.05 eV."]}, "run_times": {"this_property": ["Our DFT code, r²SCAN single point with density of states, 2 runs (20 atoms, 7×7×7 k-mesh, 13×13×13 k-mesh for the density of states): 3.9 min each on 16 vCPUs (Intel Xeon).", "Of these, the runs added for the analysis of the shells (methods run: r²SCAN) used 62 vCPU-minutes.", "Of these, the runs added for the analysis of the Fermi level (methods run: r²SCAN) used 63 vCPU-minutes.", "A calculation may also rest on runs that weren't added for it."]}}